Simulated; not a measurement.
{"formula": "Nb2V3Mo", "space_group": "R-3m", "property": "orbital make-up of the electronic states", "method": {"name": "r²SCAN, with Löwdin's projections of the states", "program": "our DFT code", "known_error": "In our tests on 61 crystals, our DFT code and VASP agreed within 0.05 eV on a centre and 1 point on a share nine times in ten, but another choice of orbitals often changes a share by 10 to 60% of itself, and typically moves a centre by 0.1 eV, or by 0.3 for an early metal's d and 0.7 for a metal's p."}, "notes": ["Our DFT code projects the states on free atoms' orbitals, made orthogonal by Löwdin's method, and our own script averages over energy, so counts and shares are approximate.", "A shell's centre is the mean energy of the middle 80% of its filled states, over all its element's atoms, and its marks are the means around their 10% and 90% points. Its count includes its share of the bonds, so a formally empty shell has one too.", "Energies are from the Fermi level, and states are counted down to −17 eV. A shell may have gaps between its marks, so its centre is a mean and needn't be a level. Weight in a distant band can pull a mark far out, and the centre too.", "Densities of states are of both spins, and are converged to about 5%, except beside narrow peaks and in dips. Those at the Fermi level are averaged over about 0.1 eV, so beside a steep edge they take in its tail.", "The rest of the states lies in shells that aren't named, such as most elements' outer s, or in no orbital, as between the atoms. Most metals' empty p shells aren't projected on, so their neighbours' counts and shares take in part of that weight."], "values": {"filled_shells": {"Nb 4d": {"electrons_per_atom": 4.2, "centre_eV": -1.61, "lower_mark_eV": -3.4, "upper_mark_eV": -0.5}, "V 3d": {"electrons_per_atom": 3.9, "centre_eV": -1.39, "lower_mark_eV": -3.2, "upper_mark_eV": -0.3}, "Mo 4d": {"electrons_per_atom": 5.4, "centre_eV": -2.18, "lower_mark_eV": -3.6, "upper_mark_eV": -0.9}}, "states_at_the_fermi_level_per_eV_per_atom": 0.5, "mean_states_per_eV_per_atom_in_ranges_from_the_fermi_level": {"−1.5 to 0 eV": 1.72, "−0.3 to 0 eV": 1.24, "0 to 0.3 eV": 0.4, "0 to 1.5 eV": 0.91}, "shares_at_the_fermi_level_percent": {"V 3d": 62, "Nb 4d": 16, "Mo 4d": 6, "the rest": 16}, "states_at_the_fermi_level_per_eV_per_atom_of_its_element": {"Nb 4d": 0.25, "V 3d": 0.62, "Mo 4d": 0.17}}, "structure": {"cell": {"a": 5.123, "c": 12.352}, "sites": [["Nb", "6c", 0, 0, 0.3756], ["V", "9d", 0.5, 0, 0.5], ["Mo", "3a", 0, 0, 0]], "relaxed_in": "r²SCAN", "starting_structure": "a calculated one from the Alexandria database"}, "ground_state": {"method": "r²SCAN", "program": "our DFT code", "energy_above_hull_meV_per_atom": 0, "magnetic_order": "none"}, "notes_on_the_results": {"notes": ["Within 1.5 eV of the Fermi level the density of states, per eV and atom and averaged over about 0.1 eV, is highest (2.83) at −1.20 eV. It stays above half of that from −1.48 to −0.58 eV. Within 1.5 eV of the Fermi level it is lowest (0.39) at +0.10 eV."]}, "run_times": {"this_property": ["Our DFT code, r²SCAN single point with density of states (6 atoms, 9×9×9 k-mesh, 16×16×16 k-mesh for the density of states): 16 s on 16 vCPUs (AMD EPYC)."]}}